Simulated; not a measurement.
{"formula": "LaCrAl4", "space_group": "Pmma", "property": "relaxed structure and formation energy", "method": {"name": "r²SCAN", "program": "dft", "known_error": "On magnetic metals in our tests, it missed measured formation enthalpies by 0.08 eV per atom and volumes by 2% on average. Its competing phases and elements may have used any of our builds. Put on one zero, their energies agreed within 0.13 meV per atom in nine of ten, but about one magnetic run in fifty ended in another state."}, "notes": ["A learned potential took the relaxation's first steps, and DFT finished it. No distortion of lower symmetry was looked for, except any that an order of spins or orbitals brings, so the crystal may be unstable against one.", "The hull is built from a list of measured and predicted phases of these elements, in the same method. Most of those were relaxed by a learned potential and then loosely by DFT, which in a few left the potential's cell as it was.", "In our tests the cohesive energies of 22 transition metals missed by 0.4 eV per atom on average, and a compound carries its elements' errors in proportion.", "The states at the Fermi level are averaged over about 0.1 eV.", "A label such as Al1 counts that element's sites, in the structure's order.", "Our list of phases has no other structure of this formula, so none was compared.", "r²SCAN puts the magnetic metals Cr, Fe and Co too low in energy beside many of their compounds, so one that has been made can seem unstable, most of all where that element is among its competing phases. In our tests, the formation energies of CoSb, Co₂P, Zr₂Co, HfCo₂, FeGe, FeSi and Cr₃Si lay about 0.1 to 0.2 eV per atom above measured ones, but those of Pt's alloys with Cr or Fe (CrPt₃, FePt, FePt₃ and Fe₃Pt) lay about as far below.", "r²SCAN can give a metal moments that are too large, or that the real one lacks, and can choose the wrong order."], "structure": {"cell": {"a": 7.912, "b": 4.184, "c": 7.046}, "sites": [["La", "2e", 0.25, 0, 0.3768], ["Cr", "2e", 0.25, 0, 0.7956], ["Al", "2a", 0, 0, 0], ["Al", "2f", 0.25, 0.5, 0.0381], ["Al", "4j", 0.0605, 0.5, 0.706]], "relaxed_in": "r²SCAN", "before_relaxation": {"source": "a calculated one from the Alexandria database", "space_group": "Pmma", "cell": {"a": 7.9, "b": 4.164, "c": 7.047}, "sites": [["La", "2e", 0.25, 0, 0.3785], ["Cr", "2e", 0.25, 0, 0.7967], ["Al", "2a", 0, 0, 0], ["Al", "2f", 0.25, 0.5, 0.0375], ["Al", "4j", 0.0625, 0.5, 0.7012]]}}, "values": {"formation_energy_eV_per_atom": -0.302, "energy_above_hull_meV_per_atom": 95, "cohesive_energy_eV_per_atom": 3.93, "band_gap_eV": 0.0, "states_at_fermi_level_per_eV_per_atom": 0.28, "unenhanced_sommerfeld_coefficient_mJ_per_K2_per_mol_of_atoms": 0.66, "density_g_per_cm3": 4.26, "volume_Å3_per_atom": 19.44, "magnetic_order": "ferromagnetic", "kind_of_order_is_decided_in_this_method": true, "net_moment_μB_per_formula_unit": 2.76, "dimensions_of_bonding": 3, "is_polar": false, "nearest_neighbours_Å": {"Cr–Al": 2.45, "La–Cr": 2.95}, "neighbours": {"La": "1 Cr at 2.95 Å and 12 Al at 3.17 to 3.46 Å", "Cr": "8 Al (2 at 2.45, 4 at 2.65 and 2 at 2.70 Å) and 1 La at 2.95 Å", "Al1": "2 Cr at 2.45 Å (180° apart), 8 Al (4 at 2.89 and 4 at 2.98 Å) and 2 La at 3.31 Å [cuboctahedron]", "Al2": "2 Cr at 2.70 Å, 8 Al (2 at 2.78, 4 at 2.89 and 2 at 3.05 Å) and 2 La at 3.17 Å [distorted cuboctahedron]", "Al3": "2 Cr at 2.65 Å, 6 Al at 2.78 to 3.06 Å and 4 La (2 at 3.28 and 2 at 3.46 Å)"}, "lowest_mixture_of_other_formulas": [{"formula": "LaAl3", "space_group": "P6_3/mmc", "share_of_atoms": 0.667, "formation_energy_eV_per_atom": -0.481, "structure_is_from": "the Materials Project"}, {"formula": "CrAl", "space_group": "Pm-3m", "share_of_atoms": 0.333, "formation_energy_eV_per_atom": -0.232, "structure_is_by_analogy": true}], "energy_above_that_mixture_meV_per_atom": 95}, "notes_on_the_results": {"notes": ["The formation energy is relative to double hcp La, antiferromagnetic bcc Cr and fcc Al.", "Its electrons could fill whole bands, but these overlap the next by at least 1.14 eV."]}, "run_times": {"relaxation_and_ground_state": ["The learned potential PET-OMat, first guess at the structure, which DFT may not use (12 atoms): 10 s on 4 vCPUs (AMD EPYC).", "r²SCAN single point, 2 runs (12 atoms): 22 s (192 k-points, light settings) and 26 s (54 k-points, spin-polarised) on 4 vCPUs (Intel Xeon).", "r²SCAN single point, 18 runs (spin-polarised): from 6 s (12 atoms, 180 k-points, light settings) to 29 s (48 atoms, 56 k-points, light settings) on 16 vCPUs, summing to 3.6 min.", "r²SCAN relaxation, 3 runs (spin-polarised): from 13 s (12 atoms, 400 k-points, 3 steps) to 24 s (24 atoms, 84 k-points, 6 steps) on 16 vCPUs (AMD EPYC), summing to 52 s.", "r²SCAN single point with band energies (12 atoms, 400 k-points, bands at 184 k-points, spin-polarised): 17 s on 16 vCPUs (AMD EPYC).", "Together these used 80 vCPU-minutes."]}}